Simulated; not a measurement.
{"formula": "MgCr3(SO4)6", "space_group": "R3", "property": "surface energy and work function", "of": {"face": "(1 0 -1 1)", "terminations": ["S, with 2 O at 0.24 Å beneath it as cut", "O, with Cr at 0.56 Å beneath it as cut"]}, "method": {"name": "r²SCAN on a slab", "program": "dft", "known_error": "In our r²SCAN tests on four faces of Fe and Ni, work functions were 0.25 to 1.0 eV too low, and Fe's mean surface energy matched measurement; other magnets' are untested."}, "notes": ["The slab was started in the crystal's magnetic order, and no other was tried at the face.", "The surface stress is rough: in our test on one face of a metal, it went from 0.8 to 1.9 N/m with the mesh and the thickness.", "The moments are sizes, for each element's outermost atoms, however deep those lie. Each is within a sphere whose radius is about 0.4 of its atom's shortest bond, so a change in that bond at the face changes the value by that alone.", "The cut breaks 4.8 Cr–O (1.95 to 1.98 Å), 3.2 Mg–O (2.03 to 2.04 Å) and 1.6 S–O (1.49 Å) bonds per nm², for the two new faces together.", "The slab's two sides differ, so its energy and stress are their means, and any pair of numbers is in the order of the terminations.", "The slab's atoms weren't shaken in DFT, so any distortion that orders the orbitals at the face may have been missed. In our tests with a U on six faces whose ions have a choice of orbitals, shaking lowered two surface energies, by 12 and 23%.", "The slab is bare and stoichiometric. A learned potential (PET-OMat) chose its cut and starting positions, from which r²SCAN relaxed it, with its middle held. A reconstruction may have been missed, and no other thickness was tried.", "The remaining notes are on the crystal's structure and ground state.", "r²SCAN can choose the wrong magnetic order, or give one to a crystal that really has none."], "caution": "Some of these results are doubtful; see the notes after them.", "values": {"mean_surface_energy_J_per_m2": 0.8, "work_function_eV": null, "mean_tensile_surface_stress_averaged_over_directions_N_per_m": 0.4, "outer_atoms_move_out_from_slab_middle_A": [{"S": 0.03}, {"O": 0.06}], "moment_within_spheres_of_topmost_atoms_μB": [{"Cr": 2.35}, {"Cr": 2.34}], "their_moment_within_spheres_in_the_crystal_μB": [{"Cr": 2.35}, {"Cr": 2.35}]}, "structure": {"cell": {"a": 8.125, "c": 22.214}, "sites": [["Mg", "3a", 0, 0, 0.0002], ["Cr", "3a", 0, 0, 0.2055], ["Cr", "3a", 0, 0, 0.5108], ["Cr", "3a", 0, 0, 0.7139], ["S", "9b", 0.0428, 0.6687, 0.7758], ["S", "9b", 0.0463, 0.3744, 0.2734], ["O", "9b", 0.0193, 0.805, 0.0529], ["O", "9b", 0.0392, 0.2162, 0.9452], ["O", "9b", 0.0812, 0.2184, 0.5602], ["O", "9b", 0.0979, 0.2307, 0.2562], ["O", "9b", 0.1425, 0.459, 0.331], ["O", "9b", 0.1664, 0.7054, 0.4362], ["O", "9b", 0.1912, 0.753, 0.8234], ["O", "9b", 0.1901, 0.7472, 0.1285]], "relaxed_in": "r²SCAN", "starting_structure": "a calculated one from the Materials Project", "slab": {"atoms": 68, "thickness_A": 13.4, "surface_cell": {"a": 8.12, "b": 8.77, "gamma": 117.6}}}, "ground_state": {"method": "r²SCAN", "program": "dft", "energy_above_hull_meV_per_atom": 7, "magnetic_order": "ferromagnetic", "kind_of_order_is_decided_in_this_method": false}, "notes_on_the_results": {"notes": ["Those differ slightly, which adds to the error of any difference between the runs, and can by itself fail a check.", "The crystal has next to no gap, but the slab has one of 0.21 eV, and its Fermi level is taken at the middle of that. So its levels are unreliable, and aren't given as values.", "Relaxing moves Cr atoms by up to 2.4 Å, so the values are of a face that has rearranged, and may no longer end as it was cut.", "In r²SCAN+U (U = 1 eV on Cr) the crystal has a gap of 0.19 eV. Here it's relaxed and cut without the U, which our slabs keep only for closed shells, or for magnets with a clear gap. The slab's d or f electrons may still have settled in other orbitals than the crystal's, which isn't checked directly.", "Another cut of this face gives 0.8 J/m², as the mean of its two sides.", "The remaining notes are on the crystal's structure and ground state.", "The magnetic order is undecided, since the lowest states are too close to rank with confidence.", "The Cr ions lie on a symmetry axis and, by a rough count from the net moment, may have their d level partly filled. Uniform strains that split it led to no clearly lower state, but no run started from a Jahn–Teller distortion that alternates from ion to ion. So r²SCAN could have missed a gap that needs such a distortion, or an order of the orbitals or charges.", "Without a U, the gap in r²SCAN of a compound with moments on an open d shell can be several times too narrow."]}, "run_times": {"this_property": ["The learned potential PET-OMat, first guess at the structure, which DFT may not use (34 atoms): 9 s on 4 vCPUs (AMD EPYC).", "The learned potential PET-OMat, screening and relaxations of candidate slabs, 4 runs: from 2.2 min (at most 96 atoms, 1 face) to 7.7 min (at most 200 atoms, 10 faces) on 16 vCPUs (AMD EPYC), summing to 15 min.", "r²SCAN relaxation in a fixed cell, 4 runs (68 atoms, 25 k-points, spin-polarised, cell with vacuum): from 3.2 min to 11 min (both of those: 9 steps) on 16 vCPUs (Intel Xeon), summing to 32 min.", "r²SCAN single point, 7 runs (spin-polarised): from 2.1 min (68 atoms, 49 k-points, cell with vacuum) to 10 min (34 atoms, 490 k-points) on 16 vCPUs, summing to 37 min.", "r²SCAN single point with band energies (68 atoms, 49 k-points, bands at 20 k-points, spin-polarised, cell with vacuum): 7.7 min on 16 vCPUs (Intel Xeon).", "r²SCAN relaxation in a fixed cell (68 atoms, 25 k-points, spin-polarised, cell with vacuum, 18 steps): 45 min on 16 vCPUs (Intel Xeon).", "r²SCAN single point (68 atoms, 49 k-points, spin-polarised, cell with vacuum): 3.2 min on 16 vCPUs (AMD EPYC).", "Together these used 37 vCPU-hours.", "These runs were for 5 cuts of its faces together."]}}